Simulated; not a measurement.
{"formula": "SiP2O7", "space_group": "Pa-3", "property": "the electronic and static permittivities, Born charges and optical vibrations at Γ", "method": {"name": "the dielectric response, starting from the crystal as relaxed in r²SCAN", "program": "our DFT code", "run_in": "r²SCAN", "as_run": ["Our DFT code calculated the response to a field and the vibrations at Γ by perturbation theory in r²SCAN, for the relaxed crystal."], "by_quantity": ["birefringence: r²SCAN, of the electrons alone, at long wavelengths; in size", "refractive index: r²SCAN, of the electrons alone, at long wavelengths"], "in_general": "Perturbation theory gives the electronic permittivity and, except in most magnets, the Born charges. Where it can't take the ground state's functional, another stands in. Harmonic vibrations give the ions' part. Against measurements, r²SCAN's electronic permittivity was typically 5% off (HSE06's 2%), at worst 31% high or 66% low, and the top frequency 3%. Across 120 crystals, r²SCAN's static permittivity was typically 4% off below 20, and 21% above. Our DFT code gives the electrons' response and force constants. A repeat uses VASP. Our own scripts take slopes where runs give only forces or Berry phases, impose symmetry and sum rules, find the modes, and apply Gonze and Lee's formulas.", "caveats": ["This is the small average cell, with straight P–O–P links. The real cubic crystal has a cell 27 times as large, in which most are bent."]}, "notes": ["Our DFT code calculated the response to a field and the vibrations at Γ by perturbation theory in r²SCAN, for the relaxed crystal."], "values": {"electronic_permittivity": 2.57, "static_permittivity": 6.5, "refractive_index": 1.605, "birefringence": 0, "lowest_optical_vibration_at_Γ_in_cm⁻¹": 96, "highest_vibration_at_Γ_without_the_longitudinal_shift_in_cm⁻¹": 1362, "highest_vibration_at_Γ_with_the_longitudinal_shift_in_cm⁻¹": 1362}, "structure": {"cell": {"a": 7.66}, "sites": [["Si", "4a", 0, 0, 0], ["P", "8c", 0.3805, 0.3805, 0.3805], ["O", "4b", 0.5, 0.5, 0.5], ["O", "24d", 0.0612, 0.6943, 0.3971]], "relaxed_in": "r²SCAN", "starting_structure": "a calculated one from the Materials Project"}, "notes_on_the_results": {"notes": ["Electronic permittivity ε∞, with the ions held: 2.57. Well below the gap and above the vibrations, the mean gives a refractive index of 1.605.", "Born charges in e, as means over directions: Si +4.56, P +3.92, O1 −1.93 (principal values −3.95, −0.91 and −0.91), O2 −1.75 (principal values −3.04, −1.13 and −1.07).", "Static permittivity, with the ions free and the cell held: 6.48. Of the 3.90 that the ions add to the mean, 1.75 comes from the vibration at 442 cm⁻¹ (kinetic energy 57% O and 37% Si) and 1.11 from that at 448 cm⁻¹ (66% O, 18% Si and 16% P). The polar vibrations' mean frequency, weighted by what each adds and taken over inverse squares, is 437 cm⁻¹. That leaves out those under 141 cm⁻¹, which together add only 0.05.", "Optical vibrations at Γ, without the longitudinal shift, run from 96 to 1362 cm⁻¹, and number 117. The lowest one's kinetic energy is 99% O, and the highest one's 70% O and 30% P. With the field that a long polar wave brings, the polar vibrations reach 1347 cm⁻¹ at most, so the highest frequency is still the 1362 of one that isn't polar."]}, "run_times": {"this_calculation": ["Our DFT code, r²SCAN DFPT Γ-point phonons, permittivity and Born charges with their ground state (40 atoms, 3×3×3 k-mesh, 3×3×3 k-mesh for the density and further k-points of its own for the field's response): 58 s on 16 vCPUs (AMD EPYC)."]}}